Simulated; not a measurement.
{"formula": "LaNiIr", "space_group": "Imma", "property": "orbital make-up of the electronic states", "method": {"name": "r²SCAN, with Löwdin's projections of the states", "program": "our DFT code", "known_error": "In our tests on 61 crystals, our DFT code and VASP agreed within 0.05 eV on a centre and 1 point on a share nine times in ten, but another choice of orbitals often changes a share by 10 to 60% of itself, and typically moves a centre by 0.1 eV, or by 0.3 for an early metal's d and 0.7 for a metal's p."}, "notes": ["Our DFT code projects the states on free atoms' orbitals, made orthogonal by Löwdin's method, and our own script averages over energy, so counts and shares are approximate.", "A shell's centre is the mean energy of the middle 80% of its filled states, over all its element's atoms, and its marks are the means around their 10% and 90% points. Its count includes its share of the bonds, so a formally empty shell has one too.", "Energies are from the Fermi level, and states are counted down to −12 eV, or −17 for La 5d. A shell may have gaps between its marks, so its centre is a mean and needn't be a level. Weight in a distant band can pull a mark far out, and the centre too.", "Densities of states are of both spins, and are converged to about 5%, except beside narrow peaks and in dips. Those at the Fermi level are averaged over about 0.1 eV, so beside a steep edge they take in its tail.", "The rest of the states lies in shells that aren't named, such as most elements' outer s, or in no orbital, as between the atoms. Most metals' empty p shells aren't projected on, so their neighbours' counts and shares take in part of that weight.", "The d shell of La is wide enough to take in part of the neighbours' states, so its weight in the filled states and at the Fermi level can be too high.", "The f shell of La is empty in the free atom, so its count is mixed in from other states, and its weight in the filled states and at the Fermi level depends much on the projection.", "These states are calculated without spin–orbit coupling, which would split Ir 5d."], "structure": {"cell": {"a": 5.185, "b": 5.49, "c": 7.42}, "sites": [["La", "4e", 0, 0.25, 0.6217], ["Ni", "4c", 0.25, 0.25, 0.25], ["Ir", "4a", 0, 0, 0]], "relaxed_in": "r²SCAN", "starting_structure": "a calculated one from the Alexandria database"}, "values": {"filled_shells": {"La 5d": {"electrons_per_atom": 2.4, "centre_eV": -3.04, "lower_mark_eV": -5.4, "upper_mark_eV": -0.8}, "La 4f": {"electrons_per_atom": 0.3, "centre_eV": -2.09, "lower_mark_eV": -4.0, "upper_mark_eV": -0.6}, "Ni 3d": {"electrons_per_atom": 8.8, "centre_eV": -1.78, "lower_mark_eV": -3.3, "upper_mark_eV": -0.8}, "Ir 5d": {"electrons_per_atom": 8.0, "centre_eV": -2.8, "lower_mark_eV": -4.5, "upper_mark_eV": -0.9}}, "states_at_the_fermi_level_per_eV_per_atom": 0.67, "mean_states_per_eV_per_atom_in_ranges_from_the_fermi_level": {"−1.5 to 0 eV": 1.41, "−0.3 to 0 eV": 0.66, "0 to 0.3 eV": 0.7, "0 to 1.5 eV": 0.69}, "shares_at_the_fermi_level_percent": {"Ni 3d": 32, "La 5d": 25, "Ir 5d": 24, "La 4f": 3, "the rest": 16}, "states_at_the_fermi_level_per_eV_per_atom_of_its_element": {"La 5d": 0.5, "La 4f": 0.068, "Ni 3d": 0.65, "Ir 5d": 0.48}}, "ground_state": {"method": "r²SCAN", "program": "our DFT code", "energy_above_hull_meV_per_atom": 5, "magnetic_order": "none"}, "notes_on_the_results": {"notes": ["Within 1.5 eV of the Fermi level the density of states, per eV and atom and averaged over about 0.1 eV, is highest (3.37) at −1.20 eV. It stays above half of that from −2.28 to −1.02 eV, which reaches beyond those 1.5 eV. Within 1.5 eV of the Fermi level it is lowest (0.38) at +0.65 eV."]}, "run_times": {"this_property": ["Our DFT code, r²SCAN single point with density of states (6 atoms, 8×8×8 k-mesh, 16×16×16 k-mesh for the density of states): 20 s on 16 vCPUs (AMD EPYC)."]}}